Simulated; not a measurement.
{"formula": "YScCSe", "space_group": "P6_3mc", "property": "relaxed structure and formation energy", "method": {"name": "r²SCAN", "program": "dft", "known_error": "On compounds other than oxides and halides in our tests, it missed measured formation enthalpies by 0.06 eV per atom and volumes by 1.6% on average. Its competing phases and elements may have used any of our builds. Put on one zero, their energies agreed within 0.13 meV per atom in nine of ten, but about one magnetic run in fifty ended in another state."}, "notes": ["A learned potential took the relaxation's first steps, and DFT finished it. No distortion of lower symmetry was looked for, except any that an order of spins or orbitals brings, so the crystal may be unstable against one.", "The hull is built from a list of measured and predicted phases of these elements, in the same method. Most of those were relaxed by a learned potential and then loosely by DFT, which in a few left the potential's cell as it was.", "In our tests the cohesive energies of 22 transition metals missed by 0.4 eV per atom on average, and a compound carries its elements' errors in proportion.", "Our list of phases has no other structure of this formula, so none was compared."], "caution": "Some of these results are doubtful; see the notes after them.", "structure": {"cell": {"a": 3.642, "c": 12.773}, "sites": [["Y", "2b", "1/3", "2/3", 0], ["Sc", "2b", "1/3", "2/3", 0.3013], ["C", "2a", 0, 0, 0.3959], ["Se", "2b", "1/3", "2/3", 0.6594]], "relaxed_in": "r²SCAN", "before_relaxation": {"source": "a calculated one from the Open Quantum Materials Database", "space_group": "P6_3mc", "cell": {"a": 3.643, "c": 12.818}, "sites": [["Y", "2b", "1/3", "2/3", 0], ["Sc", "2b", "1/3", "2/3", 0.3015], ["C", "2a", 0, 0, 0.3952], ["Se", "2b", "1/3", "2/3", 0.6592]]}}, "values": {"formation_energy_eV_per_atom": -1.362, "energy_above_hull_meV_per_atom": 36, "cohesive_energy_eV_per_atom": 5.93, "band_gap_eV": 0.0, "states_at_fermi_level_per_eV_per_atom": 0.014, "unenhanced_sommerfeld_coefficient_mJ_per_K2_per_mol_of_atoms": 0.03, "density_g_per_cm3": 5.09, "volume_Å3_per_atom": 18.34, "magnetic_order": "none", "dimensions_of_bonding": 3, "is_polar": true, "nearest_neighbours_Å": {"Sc–C": 2.43, "Y–C": 2.49, "Sc–Se": 2.78}, "neighbours": {"Y": "3 C at 2.49 Å, 3 Se at 2.93 Å, 3 Sc at 3.30 Å and 6 Y at 3.64 Å [YC₃Se₃ octahedron, angles 77 to 94°]", "Sc": "3 C at 2.43 Å, 3 Se at 2.78 Å, 3 Y at 3.30 Å and 6 Sc at 3.64 Å [ScC₃Se₃ octahedron, angles 82 to 97°]", "C": "3 Sc at 2.43 Å and 3 Y at 2.49 Å", "Se": "3 Sc at 2.78 Å and 3 Y at 2.93 Å"}, "lowest_mixture_of_other_formulas": [{"formula": "Sc2CSe", "space_group": "P6_3/mmc", "share_of_atoms": 0.5, "formation_energy_eV_per_atom": -1.387, "structure_is_from": "OQMD"}, {"formula": "Y2CSe", "space_group": "R-3m", "share_of_atoms": 0.5, "formation_energy_eV_per_atom": -1.41, "structure_is_from": "Alexandria"}], "energy_above_that_mixture_meV_per_atom": 36}, "notes_on_the_results": {"notes": ["The states at the Fermi level are averaged over about 0.1 eV. The mesh of k-points doesn't resolve so few, so they and the Sommerfeld coefficient are only rough.", "Through its 3 C and 3 Se, Y shares a face with 1 Sc, edges with 6 Y and 3 Sc, and corners with 9 Sc. Through its 3 C and 3 Se, Sc shares a face with 1 Y, edges with 3 Y and 6 Sc, and corners with 9 Y.", "The formation energy is relative to hcp Y (ferromagnetic in r²SCAN, unlike the real metal; the moments lower that metal by about 40 meV per Y atom), hcp Sc (ferromagnetic in r²SCAN, unlike the real metal; the moments lower that metal by about 40 meV per Sc atom), graphite and trigonal Se.", "No lower state came from starting with parallel spins.", "Any gap is under 0.05 eV, as the valence and conduction bands touch or nearly do. They are at most 0.03 eV apart.", "Its bands, in r²SCAN, touch or overlap only slightly, and that functional can close a real gap."]}, "run_times": {"relaxation_and_ground_state": ["The learned potential PET-MAD, first guess at the structure, which DFT may not use (8 atoms): 11 s on 4 vCPUs (AMD EPYC).", "r²SCAN single point, 5 runs (8 atoms): from 8 s (300 k-points, light settings) to 17 s (98 k-points, spin-polarised) on 4 vCPUs (AMD EPYC), summing to 67 s.", "r²SCAN relaxation (8 atoms, 300 k-points, 7 steps): 23 s on 4 vCPUs (AMD EPYC).", "r²SCAN single point with band energies, 2 runs (8 atoms, 363 k-points): 11 s (bands at 8 k-points) and 23 s (bands at 148 k-points) on 4 vCPUs (AMD EPYC).", "r²SCAN single point with band energies (8 atoms, 363 k-points, bands at 408 k-points): 16 s on 16 vCPUs (AMD EPYC).", "Together these used 13 vCPU-minutes."]}}